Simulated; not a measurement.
{"formula": "MoS2", "space_group": "R3m", "property": "vacancy", "of": {"defect": "S vacancy", "site": ["S", "3a", 0, 0, 0.2497], "charge": 0}, "method": {"name": "r²SCAN+rVV10 supercell, relaxed in a fixed cell", "program": "dft", "known_error": "In 25 pure metals the vacancy's energy was 0.3 eV from the measured one on average and up to 1.1 eV off, and five vacancies other than O's in compounds with a gap were 0.2 to 1.1 eV too low; no alloy or metallic compound was checked, and of magnetic compounds only two oxides, whose O vacancies were 0.3 and 0.9 eV too high."}, "notes": ["It is in a supercell of 75 atoms that repeats every 11.1 Å.", "In the compound the chemical potential of S is at most its element's, and wherever it is lower, the vacancy costs less by as much.", "Only the neutral defect was calculated, though in a crystal with a gap a charged one may cost less.", "An element's sites are numbered in the order in which the structure lists them."], "caution": "The crystal's structure or ground state is in some doubt; see the notes after the results.", "structure": {"cell": {"a": 3.175, "c": 18.585}, "sites": [["Mo", "3a", 0, 0, 0], ["S", "3a", 0, 0, 0.2497], ["S", "3a", 0, 0, 0.417]], "relaxed_in": "r²SCAN+rVV10", "starting_structure": "a measured one from the Crystallography Open Database"}, "values": {"formation_energy_with_its_atom_put_in_its_element_eV": 3.06, "the_same_with_no_atom_moved_eV": 3.25, "element_as": "orthorhombic S₈ (space group Fddd)", "change_of_net_moment_muB": 0.0}, "ground_state": {"method": "r²SCAN+rVV10", "program": "dft", "energy_above_hull_meV_per_atom": 0, "magnetic_order": "none"}, "notes_on_the_results": {"notes": ["Of the sites that DFT relaxed, the cheapest is S1.", "Relaxing moves the nearest atoms: 3 Mo by under 0.01 Å on average.", "The crystal's gap in r²SCAN+rVV10 is 1.02 eV, and the vacancy leaves 4.0 empty states in it, about 0.6 eV above the valence band. Its filled levels lie in the valence band or near it, so any electrons that it frees have gone there.", "A learned potential (PET-OMat) gave DFT its first guesses, and found no other low minimum by pushing the atoms around this vacancy. Also relaxed: S2, 0.01 eV higher (its largest move is S's 0.09 Å).", "The remaining notes are on the crystal's structure and ground state.", "At its size, the gap in r²SCAN+rVV10 is typically 20 to 40% too narrow, by our tests, and can be under half the real one."]}, "run_times": {"this_property": ["The learned potential PET-OMat, relaxations of a supercell with a vacancy (74 atoms, 2 defect positions): 30 s on 16 vCPUs (Intel Xeon).", "r²SCAN+rVV10 relaxation in a fixed cell, 3 runs (4 k-points): from 67 s to 97 s (both of those: 74 atoms, 4 steps) on 16 vCPUs (AMD EPYC), summing to 4.0 min.", "r²SCAN+rVV10 single point, 6 runs (74 atoms): from 42 s (4 k-points, spin-polarised) to 2.1 min (3×3×3 k-mesh) on 16 vCPUs (AMD EPYC), summing to 6.3 min.", "r²SCAN+rVV10 single point, 4 runs: from 3 s (3 atoms, 675 k-points) to 71 s (74 atoms, 4 k-points) on 4 vCPUs (AMD EPYC), summing to 2.4 min.", "Together these used 3.0 vCPU-hours.", "Its runs, timed or not, include those on the perfect crystal, but not any shared ones behind its element's energy."]}}